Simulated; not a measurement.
{"formula": "Ca2Pd3Sn5", "space_group": "Cmc2_1", "property": "electric field gradients and quadrupole couplings", "method": {"name": "r²SCAN", "program": "our DFT code", "known_error": "In our tests on 74 crystals, 83 quadrupole couplings of various elements lay typically 10% from the measured ones, and within 25% four times in five, though small ones can be far off."}, "notes": ["The gradients are for atoms at rest. Vzz is the tensor's principal value of largest size. A coupling is the size of eQVzz/h, for the isotope's tabulated quadrupole moment Q (Stone, IAEA, INDC(NDS)-0833, 2021). A site's number counts its element's sites in the structure's order.", "Spin–orbit coupling is left out, which can move the gradients at and beside Sn. In our tests it moved some heavy elements' by next to nothing, and Bi's in Bi₂Se₃ by over half."], "caution": "Some of these results are doubtful; see the notes after them.", "structure": {"cell": {"a": 4.502, "b": 26.647, "c": 7.411}, "sites": [["Ca", "4a", 0, 0.0238, 0], ["Ca", "4a", 0, 0.3264, 0.0331], ["Pd", "4a", 0, 0.1077, 0.7456], ["Pd", "4a", 0, 0.2779, 0.5402], ["Pd", "4a", 0, 0.4495, 0.7823], ["Sn", "4a", 0, 0.0962, 0.3796], ["Sn", "4a", 0, 0.2057, 0.83], ["Sn", "4a", 0, 0.2089, 0.2496], ["Sn", "4a", 0, 0.3812, 0.4934], ["Sn", "4a", 0, 0.4512, 0.1633]], "relaxed_in": "r²SCAN", "starting_structure": "a calculated one from the Alexandria database"}, "values": {"sites": {"Ca1": {"Vzz_1e21_V_per_m2": -0.58, "asymmetry": 0.74, "Vzz_axis": "at 30° to its shortest bond (to Pd)", "isotope": "43Ca", "quadrupole_coupling_size_MHz": 0.569, "highest_NQR_line_MHz": 0.115}, "Ca2": {"Vzz_1e21_V_per_m2": 1.42, "asymmetry": 0.66, "Vzz_axis": "at 63° to its shortest bond (to Sn)", "isotope": "43Ca", "quadrupole_coupling_size_MHz": 1.4, "highest_NQR_line_MHz": 0.286}, "Pd1": {"Vzz_1e21_V_per_m2": -2.35, "asymmetry": 0.9, "isotope": "105Pd", "quadrupole_coupling_size_MHz": 37.4, "highest_NQR_line_MHz": 10.1}, "Pd2": {"Vzz_1e21_V_per_m2": 1.06, "asymmetry": 0.35, "isotope": "105Pd", "quadrupole_coupling_size_MHz": 17.0, "highest_NQR_line_MHz": 4.97}, "Pd3": {"Vzz_1e21_V_per_m2": 1.89, "asymmetry": 0.59, "isotope": "105Pd", "quadrupole_coupling_size_MHz": 30.2, "highest_NQR_line_MHz": 8.55}, "Sn1": {"Vzz_1e21_V_per_m2": 18.2, "asymmetry": 0.47}, "Sn2": {"Vzz_1e21_V_per_m2": 7.86, "asymmetry": 0.91}, "Sn3": {"Vzz_1e21_V_per_m2": 10.8, "asymmetry": 0.22}, "Sn4": {"Vzz_1e21_V_per_m2": -6.32, "asymmetry": 0.99}, "Sn5": {"Vzz_1e21_V_per_m2": 5.32, "asymmetry": 0.11}}}, "ground_state": {"method": "r²SCAN", "program": "our DFT code", "energy_above_hull_meV_per_atom": 0, "magnetic_order": "none"}, "notes_on_the_results": {"notes": ["The gradient at Pd1, Pd2 and Pd3 is what is left of large parts that cancel. In our repeats of gradients over 0.3 × 10²¹ V/m² that passed our other checks, our DFT code's and VASP's sizes differed by over a quarter at 3 of 36 sites of Pd and 12 of 55 of Pt.", "At Pd1, Pd2, Pd3, Sn1, Sn2, Sn3, Sn4 and Sn5, a coarser mesh of k-points may change the gradient by up to a quarter, or by 0.04 × 10²¹ V/m² where it is small.", "Where the asymmetry is near 1, Vzz's sign and axis say little."]}, "run_times": {"this_property": ["Our DFT code, r²SCAN single point with electric field gradients, 2 runs (20 atoms): 61 s (288 k-points) and 79 s (450 k-points) on 16 vCPUs."]}}